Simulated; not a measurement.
{"series": "Al(N(CH3)2)2(Me-amd)* → Al(N(CH3)2)(Me-amd)* + N(CH3)2* (Me-amd is N,N'-dimethylacetamidinate, C4H9N2), on the clean faces of conductors", "what_changes": "the face", "about": "These values are gathered from the members' own records, and the series may have further members that aren't given here. A pair of members is compared in the methods that have both. The methods disagree on it if two put it in opposite orders, each by more than any stated margin, and it's otherwise too close to tell if one is within that margin. Signs are counted likewise. A percentage is null where the mean size is within the margin. Agreement between methods doesn't show that they're right.", "quantities": [{"quantity": "the reaction's energy, in eV", "methods_and_checks": ["Plane-wave PAW DFT. rev-vdW-DF2 made the structures and vibrations, from starts that learned potentials proposed, and r²SCAN+rVV10, optB88-vdW and RPBE are single points on those structures. optB88-vdW is close kin to rev-vdW-DF2, so their agreement shows little, and RPBE has no dispersion, so it binds large fragments too weakly. A star marks what is adsorbed. Each fragment is alone in its cell on a clean face, where a film that grows is crowded and rough. Energies are electronic, with no zero-point energy unless they say so. Against 9 binding energies of H, O and small molecules on Ru, Rh and Ir, derived from measurements, the mean absolute error was 0.33 eV (29% of the mean size) in rev-vdW-DF2, 0.49 (43%) in r²SCAN+rVV10, 0.33 (29%) in optB88-vdW and 0.29 (25%) in RPBE. In rev-vdW-DF2, all of them were too strong. RPBE's error is mostly that of NH₃ and two alkanes, which it binds too weakly or not at all. In rev-vdW-DF2, 7 differences between them of over 0.2 eV (0.61 on average) were 25% off, and 100% had the right sign. So rev-vdW-DF2 missed our pass mark (0.2 eV and 25%, with differences under 50% off and 85% right in sign). Trends between faces are barely tested. No measured case had a halogen, a precursor or a large ligand, or was on Mo or a compound. In all 26 whole reactions that were checked against tabulated enthalpies (of metal halides, carbonyls and RuO₄), all four methods put the way from the gaseous precursor to the film too far uphill, by a mean 1.6 to 1.9 eV a molecule (47% to 57% of the mean size). Their spread doesn't show this error, and how it's shared among the steps is unknown."], "members": [{"member": "Al₃Sc(111)", "rev-vdW-DF2": -0.4, "r²SCAN+rVV10": -0.41, "RPBE": -0.52}, {"member": "CoAl(110)", "rev-vdW-DF2": -0.66, "r²SCAN+rVV10": -0.71, "optB88-vdW": -0.63, "RPBE": -1.11}, {"member": "IrAl(110)", "rev-vdW-DF2": -0.27, "r²SCAN+rVV10": -0.32, "optB88-vdW": -0.14, "RPBE": -0.61}, {"member": "NiAl(100)", "rev-vdW-DF2": -0.2, "r²SCAN+rVV10": -0.23, "optB88-vdW": -0.12, "RPBE": -0.12}, {"member": "NiAl(110)", "rev-vdW-DF2": -0.06, "r²SCAN+rVV10": -0.02, "optB88-vdW": -0.01, "RPBE": -0.46}, {"member": "Ni₂Al₃(10-11)", "r²SCAN+rVV10": -0.3, "optB88-vdW": -0.34, "RPBE": -0.87}, {"member": "RhAl(110)", "rev-vdW-DF2": -0.26, "r²SCAN+rVV10": -0.26, "optB88-vdW": -0.17}, {"member": "RuAl(100)", "rev-vdW-DF2": 0.46, "r²SCAN+rVV10": 0.67, "optB88-vdW": 0.49, "RPBE": 0.38}, {"member": "RuAl(110)", "rev-vdW-DF2": -0.29, "r²SCAN+rVV10": -0.26, "optB88-vdW": -0.3, "RPBE": -0.83}, {"member": "η₂-CuAl(001)", "rev-vdW-DF2": 0.06, "r²SCAN+rVV10": 0.31, "optB88-vdW": -0.02, "RPBE": -0.03}, {"member": "θ-CuAl₂(001)", "rev-vdW-DF2": 0.16, "r²SCAN+rVV10": 0.06, "optB88-vdW": 0.21, "RPBE": -0.06}, {"member": "θ-CuAl₂(101)", "rev-vdW-DF2": -0.37, "r²SCAN+rVV10": -0.6, "optB88-vdW": -0.28, "RPBE": -0.83}]}, {"quantity": "the barrier, as the rise from the reactants to the highest of them, the top and the products, in eV"}]}